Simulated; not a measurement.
{"formula": "CsCO2N5", "space_group": "C2/c", "property": "Seebeck coefficient against doping and temperature", "of": {"carriers": "electrons"}, "method": {"name": "Boltzmann equation at a constant relaxation time, on r²SCAN's bands with spin–orbit coupling", "program": "The DFT code and BoltzTraP2 26.3.1", "known_error": "In our only tests with gaps over 1 eV in r²SCAN, on three oxides and TiCoSb, whose gaps reach 2.2 eV, it fell short of all 14 measured coefficients, typically by a third. Our checks add no k-points between the lines that a note describes, so a value can occasionally be off by several times what they show, above all where many bands cross near an edge, as in a supercell."}, "notes": ["Each mass is that of one parabolic band with as many electrons and the same conductivity or Seebeck coefficient.", "The values without an axis are for grains of all orientations side by side. In so low a symmetry the axes are the conductivity's principal ones, which are found anew at each doping and temperature.", "While one sign of carrier conducts, the coefficient depends on how the relaxation time changes with energy, and not on its length. The second set of values has scattering in proportion to the density of states, which in doped crystals missed measurements by more, nearly always falling short, and sometimes had the wrong sign.", "Doping only moves the Fermi level in the static crystal's bands, which is crude at 10²¹ per cm³. Phonon drag and polarons are left out, and whether the crystal can be so doped or so heated isn't calculated.", "The remaining notes are on the crystal's structure and ground state.", "The gap in r²SCAN is typically 20 to 30% too narrow, by our tests."], "caution": "Some of these results are doubtful; see the notes after them.", "structure": {"cell": {"a": 16.128, "b": 4.892, "c": 14.894, "beta": 105.41}, "sites": [["Cs", "8f", 0.1164, 0.0553, 0.3916], ["C", "8f", 0.1352, 0.3239, 0.1341], ["O", "8f", 0.1946, 0.0403, 0.7231], ["O", "8f", 0.245, 0.072, 0.107], ["N", "8f", 0.0355, 0.4104, 0.6388], ["N", "8f", 0.0691, 0.3326, 0.57], ["N", "8f", 0.0767, 0.3715, 0.1807], ["N", "8f", 0.1326, 0.501, 0.0655], ["N", "8f", 0.1953, 0.1044, 0.1564]], "relaxed_in": "r²SCAN", "starting_structure": "a measured one from the Crystallography Open Database"}, "values": {"net_doping_per_cm3": [1e+18, 1e+19, 1e+20, 1e+21], "seebeck_coefficient_microvolt_per_K": {"300 K": [-803, -605, -407, -215], "600 K": [-860, -662, -463, -264], "900 K": [-864, -665, -466, -264]}, "seebeck_coefficient_with_scattering_by_density_of_states_microvolt_per_K": {"300 K": [-865, -667, -471, -294], "600 K": [-909, -710, -512, -310], "900 K": [-890, -691, -492, -288]}, "seebeck_coefficient_by_axis_microvolt_per_K": {"best conducting": {"300 K": [null, null, null, null], "600 K": [-906, -707, -509, -306], "900 K": [-888, -690, -491, -286]}, "second": {"300 K": [-876, -677, -481, -298], "600 K": [null, null, null, null], "900 K": [null, null, null, null]}, "third": {"300 K": [-750, -551, -352, -147], "600 K": [-778, -579, -380, -175], "900 K": [-791, -593, -394, -190]}}, "conductivity_over_relaxation_time_1e18_per_ohm_m_s": {"300 K": [null, null, null, null], "600 K": [0.00064, 0.0064, 0.064, 0.63], "900 K": [0.0006, 0.006, 0.06, 0.6]}, "conductivity_over_relaxation_time_by_axis_1e18_per_ohm_m_s": {"best conducting": {"300 K": [null, null, null, null], "600 K": [0.0012, 0.012, 0.12, 1.3], "900 K": [0.0013, 0.013, 0.14, 1.4]}, "second": {"300 K": [0.00084, 0.0084, 0.084, 0.82], "600 K": [null, null, null, null], "900 K": [null, null, null, null]}, "third": {"300 K": [0.00034, 0.0034, 0.033, 0.27], "600 K": [0.00016, 0.0016, 0.016, 0.14], "900 K": [0.0001, 0.001, 0.01, 0.092]}}, "fermi_level_above_the_conduction_band_bottom_eV": {"300 K": [-0.2, -0.14, -0.08, -0.01], "600 K": [-0.43, -0.31, -0.19, -0.06], "900 K": [-0.67, -0.49, -0.31, -0.12]}, "conductivity_mass_in_electron_masses": {"300 K": [null, null, null, null], "600 K": [44, 44, 44, 45], "900 K": [47, 47, 47, 47]}, "seebeck_mass_in_electron_masses": {"300 K": [11, 11, 11, 11], "600 K": [8.5, 8.5, 8.5, 8.2], "900 K": [5.9, 5.9, 5.8, 5.5]}, "highest_power_factor_over_relaxation_time_1e10_W_per_m_K2_s": {"300 K": null, "600 K": 4.4, "900 K": 4.2}, "doping_at_that_power_factor_per_cm3": {"300 K": null, "600 K": 1e+21, "900 K": 1e+21}, "seebeck_coefficient_at_that_power_factor_microvolt_per_K": {"300 K": null, "600 K": -264, "900 K": -264}, "gap_of_these_bands_eV": 3.15}, "ground_state": {"method": "r²SCAN", "program": "dft", "energy_above_hull_meV_per_atom": 614, "magnetic_order": "none"}, "notes_on_the_results": {"notes": ["The electrons are so heavy that they may hop rather than move in bands, which the calculation assumes.", "The bands have a gap of 3.15 eV, against a gap of 3.16 eV without spin–orbit coupling.", "The sums count the calculated bands' states within 1.2 eV of the band edges, with BoltzTraP2's limit on the Fermi function's argument (fd._FD_XMAX) set to 60. For the second set, our script finds the mean squared velocity at each energy in bins of 0.005 meV, on up to eight randomly shifted k-meshes.", "BoltzTraP2 interpolated the bands from 182 k-points that symmetry leaves distinct, and misses further points near the edges by about 2 meV. The crystal's lattice planes lie up to 14.4 Å apart, so each k-point near a band edge was put on a line of 16 across the zone, at right angles to those planes. As a check, the sums were repeated with lines of half as many, and with a Fourier series that is smoother from one line to the next, each time with other random shifts. That changes the given tables of Seebeck coefficients and conductivities by 5% or less, with a coefficient's size taken as at least 86 μV/K and at most 500. Any that it changes by over 5%, or doesn't give, is null, as is an axis's coefficient wherever its conductivity is. So is any mass or power factor that rests on one, or itself changes by over 10%, or whose best doping isn't settled.", "The highest power factor is sought among the dopings of 10¹⁷ to 10²¹ per cm³ that give the coefficient the carriers' own sign, and leave the Fermi level within 0.5 eV of the gap. At 600 and 900 K it is still rising at one of those limits."]}, "run_times": {"this_property": ["r²SCAN+SOC single point with band energies, 2 runs (36 atoms, 25 k-points): 51 s (bands at 28 k-points) and 52 s (bands at 32 k-points) on 16 vCPUs (Intel Xeon).", "r²SCAN+SOC single point with band energies (36 atoms, 25 k-points, bands at 160 k-points): 2.8 min on 16 vCPUs (Intel Xeon).", "BoltzTraP2, band interpolation and Boltzmann transport, 3 runs (36 atoms, 28 bands): from 12 s (94 irreducible k-points) to 20 s (182 irreducible k-points) on 4 vCPUs (AMD EPYC), summing to 51 s.", "Together these used 75 vCPU-minutes."]}}